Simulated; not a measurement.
{"formula": "YbFe4P12", "space_group": "Im-3", "property": "plasma frequency and Fermi velocity", "method": {"name": "r²SCAN", "program": "The DFT code and BoltzTraP2 26.3.1", "known_error": "In our tests on 28 metals, its plasma frequencies missed the measured ones by 13% in the median and were mostly too high, most of all in the magnets Fe and FeSn, at 1.7 and 2.6 times the measured."}, "notes": ["BoltzTraP2 interpolated the bands from 57 irreducible k-points. The sums over the Fermi surface are at 300 K, without spin–orbit coupling. The plasma frequency is Drude's, unscreened. All electrons are taken to have one mean free path λ, which isn't calculated. Correlations that make electrons heavier are left out.", "These are the figures of the magnetic order that is given, and can change much with that order.", "The remaining notes are on the crystal's structure and ground state.", "r²SCAN binds trivalent Yb too weakly, by about 0.6 eV for each Yb atom beyond its usual error, and divalent YbCl₂ by 0.4, in our tests against measurement. It also puts Yb's filled 4f levels too high, which narrows the gap of a compound of divalent Yb or closes it. r²SCAN puts the magnetic metals Cr, Fe and Co too low in energy beside many of their compounds, so one that has been made can seem unstable, most of all where that element is among its competing phases."], "caution": "The crystal's structure or ground state is in some doubt; see the notes after the results.", "structure": {"cell": {"a": 7.761}, "sites": [["Yb", "2a", 0, 0, 0], ["Fe", "8c", 0.25, 0.25, 0.25], ["P", "24g", 0, 0.149, 0.3518]], "relaxed_in": "r²SCAN", "starting_structure": "a calculated one from the Materials Project"}, "values": {"plasma_frequency_eV": 1.35, "rms_fermi_velocity_1e5_m_per_s": 1.8, "resistivity_times_mean_free_path_1e-16_ohm_m2": 59.4, "spin_polarisation_of_current_percent": 18}, "ground_state": {"method": "r²SCAN", "program": "dft", "energy_above_hull_meV_per_atom": 3, "magnetic_order": "ferromagnetic"}, "notes_on_the_results": {"notes": ["The mean plasma frequency is 1.04 eV for the majority spin and 0.87 eV for the minority spin, which add in squares. In these sums the two spins have 0.04 and 0.26 states per eV and atom, with root-mean-square velocities of 3.95 and 1.23 × 10⁵ m/s. With one relaxation time, the current's spin polarisation is 18%, in favour of the majority spin.", "The remaining notes are on the crystal's structure and ground state.", "DFT often gives a metal weak moments that the real one lacks, so this one's may not be real."]}, "run_times": {"this_property": ["r²SCAN single point with band energies, 3 runs (17 atoms, 8×8×8 k-mesh, spin-polarised): from 48 s (bands at 57 k-points) to 83 s (bands at 320 k-points) on 16 vCPUs (AMD EPYC), summing to 3.3 min.", "BoltzTraP2, band interpolation and Boltzmann transport, 2 runs (17 atoms): 5 s (12 bands, 24 irreducible k-points) and 6 s (13 bands, 57 irreducible k-points) on 4 vCPUs (AMD EPYC).", "Together these used 53 vCPU-minutes."]}}